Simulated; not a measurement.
{"formula": "MnVF5", "space_group": "Immm", "property": "magnetic ground state among collinear orders", "method": {"name": "r²SCAN+U (U = 1.7 eV on Mn and 1 eV on V)", "program": "dft", "known_error": "On oxides and halides with a U in our tests, it told rightly whether a magnet has a net moment or is an antiferromagnet in 158 of 184, missed measured ordered moments by 0.3 μB on average, and gave an order to 10 of 11 that really have none. Its competing phases and elements may have used any of our builds. Put on one zero, their energies agreed within 0.13 meV per atom in nine of ten, but about one magnetic run in fifty ended in another state."}, "notes": ["The moments are spins alone, and a site's is that within a sphere whose radius is about 0.4 of its atom's shortest bond.", "In our tests on five chlorides and bromides, the gap in r²SCAN with a U was up to 1.5 eV too narrow. We have tested no fluoride, whose gap may be several eV too narrow."], "caution": "Some of these results are doubtful; see the notes after them.", "values": {"magnetic_order": "antiferromagnetic", "kind_of_order_is_decided_in_this_method": true, "net_moment_μB_per_formula_unit": 0.0, "site_moments_μB": {"Mn": [4.14, -4.14], "V": [1.54, -1.54]}, "list_of_orders": [{"order": "spins opposed in half of the Mn–V pairs at 3.74 Å, all of the V–V pairs at 3.83 Å, none of the Mn–V pairs at 3.92 Å and none of the Mn–Mn pairs at 6.42 Å", "energy_meV_per_magnetic_atom": -11.5}, {"order": "the ground state's order (spins opposed in half of the Mn–V pairs at 3.74 Å, all of the V–V pairs at 3.83 Å, none of the Mn–V pairs at 3.92 Å and all of the Mn–Mn pairs at 6.42 Å)", "energy_meV_per_magnetic_atom": -11.0}, {"order": "spins opposed in half of the Mn–V pairs at 3.74 Å, all of the V–V pairs at 3.83 Å, half of the Mn–V pairs at 3.92 Å and none of the Mn–Mn pairs at 6.42 Å", "energy_meV_per_magnetic_atom": -10.7}, {"order": "spins opposed in half of the Mn–V pairs at 3.74 Å, all of the V–V pairs at 3.83 Å, all of the Mn–V pairs at 3.92 Å and all of the Mn–Mn pairs at 6.42 Å", "energy_meV_per_magnetic_atom": -10.5}, {"order": "Mn opposed to V (spins opposed in all of the Mn–V pairs at 3.74 Å, none of the V–V pairs at 3.83 Å, all of the Mn–V pairs at 3.92 Å and none of the Mn–Mn pairs at 6.42 Å)", "energy_meV_per_magnetic_atom": -1.2}, {"order": "parallel spins", "energy_meV_per_magnetic_atom": 0}]}, "structure": {"cell": {"a": 3.835, "b": 6.387, "c": 7.829}, "sites": [["Mn", "2a", 0, 0, 0], ["V", "2c", 0.5, 0.5, 0], ["F", "2d", 0.5, 0, 0.5], ["F", "4h", 0, 0.3038, 0.5], ["F", "4i", 0, 0, 0.2553]], "relaxed_in": "r²SCAN+U (U = 1.7 eV on Mn and 1 eV on V)", "starting_structure": "a calculated one from the Alexandria database"}, "ground_state": {"method": "r²SCAN+U", "program": "dft", "energy_above_hull_meV_per_atom": 38}, "notes_on_the_results": {"notes": ["By their coarse meshes of k-points, the list's energies can be several meV off.", "Another structure of this formula, one built by analogy in space group C2/c, lies 32 meV per atom below the crystal.", "Spins are opposed in half of the Mn–V pairs at 3.72 Å and in all of the Mn–Mn pairs at 3.84 Å. The spins form alternating (110) layers, 3.3 Å apart. The pairs that F bridges at over 140° are V–F–V at 3.84 Å (180°), all opposed; and Mn–F–V at 3.91 Å (180°), all parallel.", "This is the lowest state found from nine collinear starts. The list's distances and energies, per Mn or V atom, are from rougher runs with fewer k-points, on the structure relaxed from parallel spins. With the two compared states relaxed and with the full k-points, this state lies 12.5 meV per Mn or V atom below parallel spins. The order that is lowest in the list ends 0.6 meV per Mn or V atom above this one. The list leaves out further states, from −2.5 up.", "The electrons with a U may settle in several states, and this is the lowest that a search found in this cell. The orbitals with a U have less symmetry than the starting structure, and the atoms were free to follow. A run that starts from free atoms' orbitals, with high parallel spins, ends instead in another insulating state. That lies 6 meV per atom above the lowest state that a search of the orbitals finds, with both on a starting guess that a learned potential had relaxed and DFT hadn't."]}}